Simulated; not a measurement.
{"formula": "Pr2ZrS5", "space_group": "Pnma", "property": "phonon spectrum", "method": {"name": "harmonic phonons by finite displacements in r²SCAN", "program": "Our DFT code for the forces and phonopy 4.13 for the interpolation, with our own scripts for the force constants and sums", "known_error": "In our tests of r²SCAN on insulators without moments, the highest optical frequency at Γ, without any longitudinal shift, was typically 1.3% from the measured one (91 crystals) and the entropy at 298 K 1.2% (62), with nine in ten within about 6 and 4%, but one soft polar mode was 30% too low."}, "notes": ["The force constants are from frozen waves at 8 distinct wavevectors, on a superlattice that is at least 14 Å across.", "The LO–TO splitting is from Born charges and ε∞ found by perturbation theory in our DFT code with r²SCAN.", "The optical frequencies at Γ are without the shift of the longitudinal modes.", "The sums over the modes are given whether or not the crystal survives to each temperature, and leave out anharmonicity and thermal expansion.", "The sums also lack the part of the 4f electrons that are held in the core.", "An instability between the calculated wavevectors could be missed, as could a weak one to a uniform strain.", "The Debye temperature is that of a Debye spectrum with the same mean frequency, and can lie far from the usual one, which rests on the sound waves.", "The dispersion's lines are in the reciprocal axes of the conventional cell, and run from Γ up to the wave that doubles the primitive cell. A point with * is interpolated, which is least sure for the lowest branches, and can make a real mode imaginary. At ζ = 0 the longitudinal modes have their shift for that direction. Only the lowest and the highest modes are listed, and … stands for the rest.", "Wavevectors q are in the reciprocal axes of the conventional cell.", "Our tests of these vibrations against measurement had no crystal with a partly filled 4f shell in the core.", "The remaining notes are on the crystal's structure and ground state.", "Pr is calculated as trivalent, with its 4f electrons held in the core, so their moment and levels are left out. Its PAW file is pslibrary's, regenerated with an added f projector that was set by agreement with VASP.", "The gap in r²SCAN is typically 20 to 30% too narrow, by our tests."], "values": {"has_imaginary_modes": false, "highest_frequency_cm-1": 347, "optical_frequencies_at_gamma_cm-1": [56, 59, 74, 76, 77, 81, 81, 87, 88, 91, 96, 98, 103, 105, 109, 110, 114, 118, 119, 119, 124, 125, 128, 131, 135, 138, 139, 146, 146, 149, 151, 159, 163, 169, 170, 172, 172, 175, 183, 189, 190, 205, 206, 206, 210, 212, 212, 213, 213, 217, 219, 219, 223, 224, 224, 227, 233, 234, 236, 237, 242, 243, 247, 249, 249, 250, 257, 262, 264, 265, 267, 271, 271, 272, 284, 287, 291, 293, 294, 296, 296, 302, 304, 309, 312, 316, 318, 327, 328, 332, 333, 334, 337], "highest_longitudinal_frequency_at_gamma_cm-1": 346, "frequencies_at_zone_boundary_cm-1": {"q = (1/2, 0, 0)": [34, 34, 43, 43, 69, 69, 71, 71, 82, 82, 90, 90, 94, 94, 94, 94, 107, 107, 112, 112, 114, 114, 117, 117, 130, 130, 137, 137, 141, 141, 147, 147, 153, 153, 158, 158, 173, 173, 174, 174, 177, 177, 190, 190, 207, 207, 208, 208, 212, 212, 213, 213, 214, 214, 219, 219, 227, 227, 230, 230, 236, 236, 245, 245, 249, 249, 252, 252, 254, 254, 267, 267, 267, 267, 270, 270, 280, 280, 290, 290, 294, 294, 303, 303, 307, 307, 312, 312, 321, 321, 330, 330, 333, 333, 336, 336], "q = (0, 0, 1/2)": [50, 50, 65, 65, 67, 67, 85, 85, 87, 87, 90, 90, 95, 95, 97, 97, 99, 99, 110, 110, 110, 110, 114, 114, 123, 123, 133, 133, 143, 143, 149, 149, 155, 155, 160, 160, 164, 164, 172, 172, 175, 175, 190, 190, 199, 199, 204, 204, 206, 206, 210, 210, 214, 214, 228, 228, 233, 233, 234, 234, 239, 239, 239, 239, 245, 245, 247, 247, 256, 256, 260, 260, 267, 267, 286, 286, 287, 287, 292, 292, 297, 297, 299, 299, 302, 302, 311, 311, 316, 316, 324, 324, 334, 334, 338, 338], "q = (1/2, 1/2, 0)": [54, 54, 54, 54, 71, 71, 71, 71, 93, 93, 93, 93, 106, 106, 106, 106, 112, 112, 112, 112, 120, 120, 120, 120, 129, 129, 129, 129, 141, 141, 141, 141, 146, 146, 146, 146, 169, 169, 169, 169, 176, 176, 176, 176, 208, 208, 208, 208, 215, 215, 215, 215, 221, 221, 221, 221, 232, 232, 232, 232, 239, 239, 239, 239, 248, 248, 248, 248, 259, 259, 259, 259, 273, 273, 273, 273, 276, 276, 276, 276, 302, 302, 302, 302, 310, 310, 310, 310, 324, 324, 324, 324, 340, 340, 340, 340], "q = (0, 1/2, 0)": [60, 60, 64, 64, 67, 67, 73, 73, 81, 81, 93, 93, 102, 102, 109, 109, 113, 113, 114, 114, 116, 116, 120, 120, 128, 128, 132, 132, 136, 136, 143, 143, 148, 148, 149, 149, 167, 167, 168, 168, 173, 173, 182, 182, 207, 207, 210, 210, 211, 211, 218, 218, 220, 220, 222, 222, 231, 231, 233, 233, 240, 240, 241, 241, 245, 245, 250, 250, 258, 258, 261, 261, 266, 266, 272, 272, 273, 273, 283, 283, 304, 304, 305, 305, 307, 307, 314, 314, 316, 316, 328, 328, 338, 338, 345, 345], "q = (0, 1/2, 1/2)": [64, 64, 65, 65, 78, 78, 79, 79, 91, 91, 94, 94, 97, 97, 101, 101, 102, 102, 105, 105, 114, 114, 117, 117, 136, 136, 140, 140, 145, 145, 146, 146, 147, 147, 148, 148, 165, 165, 171, 171, 176, 176, 180, 180, 197, 197, 199, 199, 219, 219, 222, 222, 222, 222, 224, 224, 229, 229, 229, 229, 233, 233, 238, 238, 247, 247, 247, 247, 255, 255, 256, 256, 261, 261, 273, 273, 283, 283, 293, 293, 298, 298, 300, 300, 306, 306, 308, 308, 323, 323, 328, 328, 336, 336, 339, 339], "q = (1/2, 0, 1/2)": [65, 65, 68, 68, 70, 70, 76, 76, 82, 82, 86, 86, 92, 92, 98, 98, 100, 100, 110, 110, 111, 111, 120, 120, 123, 123, 132, 132, 135, 135, 153, 153, 157, 157, 160, 160, 161, 161, 172, 172, 175, 175, 190, 190, 196, 196, 202, 202, 205, 205, 213, 213, 215, 215, 229, 229, 229, 229, 232, 232, 235, 235, 242, 242, 246, 246, 253, 253, 256, 256, 259, 259, 270, 270, 281, 281, 286, 286, 295, 295, 296, 296, 299, 299, 304, 304, 308, 308, 316, 316, 326, 326, 334, 334, 339, 339], "q = (1/2, 1/2, 1/2)": [67, 67, 67, 67, 76, 76, 76, 76, 89, 89, 89, 89, 96, 96, 96, 96, 104, 104, 104, 104, 123, 123, 123, 123, 141, 141, 141, 141, 143, 143, 143, 143, 148, 148, 148, 148, 166, 166, 166, 166, 178, 178, 178, 178, 198, 198, 198, 198, 218, 218, 218, 218, 223, 223, 223, 223, 229, 229, 229, 229, 238, 238, 238, 238, 244, 244, 244, 244, 256, 256, 256, 256, 269, 269, 269, 269, 288, 288, 288, 288, 298, 298, 298, 298, 310, 310, 310, 310, 324, 324, 324, 324, 337, 337, 337, 337]}, "dispersion_cm-1": {"(ζ, 0, 0)": {"ζ = 0": [0, 0, 0, 56, 59, 74, 76, 77, 81, 81, 87, 89, 91, 96, 98, 103, 105, "…", 329, 332, 334, 335, 337], "ζ = 1/4*": [18, 23, 31, 54, 57, 69, 74, 80, 81, 85, 88, 91, 92, 93, 95, "…", 328, 332, 334, 335, 337], "ζ = 1/2": [34, 34, 43, 43, 69, 69, 71, 71, 82, 82, 90, 90, 94, 94, 94, 94, 107, 107, 112, 112, 114, 114, 117, 117, 130, 130, 137, 137, 141, 141, "…", 312, 312, 321, 321, 330, 330, 333, 333, 336, 336]}, "(0, ζ, 0)": {"ζ = 0": [0, 0, 0, 56, 59, 74, 76, 77, 81, 81, 87, 88, 91, 96, 98, 103, 105, "…", 332, 333, 334, 337, 346], "ζ = 1/4*": [32, 34, 55, 61, 65, 72, 75, 77, 81, 82, 85, 88, 93, 102, 104, "…", 329, 329, 337, 340, 347], "ζ = 1/2": [60, 60, 64, 64, 67, 67, 73, 73, 81, 81, 93, 93, 102, 102, 109, 109, 113, 113, 114, 114, 116, 116, 120, 120, 128, 128, 132, 132, 136, 136, "…", 314, 314, 316, 316, 328, 328, 338, 338, 345, 345]}, "(0, 0, ζ)": {"ζ = 0": [0, 0, 0, 56, 59, 74, 76, 78, 81, 81, 87, 88, 91, 96, 98, 103, 105, "…", 327, 332, 333, 336, 344], "ζ = 1/4*": [28, 37, 55, 62, 63, 69, 76, 77, 83, 84, 84, 87, 93, 96, 97, "…", 323, 329, 329, 336, 338, 340], "ζ = 1/2": [50, 50, 65, 65, 67, 67, 85, 85, 87, 87, 90, 90, 95, 95, 97, 97, 99, 99, 110, 110, 110, 110, 114, 114, 123, 123, 133, 133, 143, 143, "…", 311, 311, 316, 316, 324, 324, 334, 334, 338, 338]}}, "density_of_states": {"bin_width_cm-1": 20, "percent_of_modes": [0, 0, 2, 5, 7, 9, 6, 7, 7, 3, 9, 10, 9, 6, 6, 7, 6, 1]}, "mean_frequency_cm-1": 198, "mean_frequency_by_element_cm-1": {"Pr": 114, "Zr": 165, "S": 238}, "debye_temperature_of_the_mean_frequency_K": 380, "widest_gap_cm-1": 0, "zero_point_energy_meV_per_atom": 36.9, "vibrational_free_energy_meV_per_atom": {"50 K": 36, "100 K": 34, "200 K": 18, "298 K": -8, "600 K": -131, "1000 K": -352}, "vibrational_entropy_J_per_K_mol_atoms": {"50 K": 2.5, "100 K": 9.0, "200 K": 21.1, "298 K": 29.9, "600 K": 46.5, "1000 K": 59.1}, "isochoric_heat_capacity_J_per_K_mol_atoms": {"50 K": 5.5, "100 K": 13.6, "200 K": 20.7, "298 K": 22.9, "600 K": 24.4, "1000 K": 24.7}, "isochoric_specific_heat_at_298_K_J_per_g_K": 0.343, "mean_on_site_force_constant_N_per_m": {"Pr": 126, "Zr": 177, "S": 115}, "rms_displacement_along_one_axis_at_298_K_Å": {"Pr": 0.081, "Zr": 0.076, "S": 0.085}, "rms_displacement_along_one_axis_at_0_K_Å": {"Pr": 0.035, "Zr": 0.037, "S": 0.05}, "rms_displacement_by_axis_at_298_K_Å": {"Pr": {"a": 0.087, "b": 0.073, "c": 0.083}, "Zr": {"a": 0.078, "b": 0.077, "c": 0.074}, "S": {"a": 0.091, "b": 0.082, "c": 0.083}}}, "structure": {"cell": {"a": 11.704, "b": 8.072, "c": 7.43}, "sites": [["Pr", "8d", 0.1754, 0.0007, 0.0382], ["Zr", "4c", 0.4919, 0.25, 0.0742], ["S", "4c", 0.2058, 0.25, 0.3248], ["S", "4c", 0.3153, 0.25, 0.8457], ["S", "4c", 0.4955, 0.25, 0.4424], ["S", "8d", 0.0836, 0.0348, 0.6661]], "relaxed_in": "r²SCAN", "starting_structure": "a calculated one from the Materials Project"}, "ground_state": {"method": "r²SCAN", "program": "our DFT code", "energy_above_hull_meV_per_atom": 0, "magnetic_order_without_4f_moments": "none"}, "notes_on_the_results": {"notes": ["The zone's boundary is listed only where a wave doubles the cell. The softest mode there has 62% of its kinetic energy on Pr, 25% on S and 12% on Zr, and moves the atoms mostly along c. Pr moves furthest.", "The spectrum has no gap wider than 6 cm⁻¹."]}, "run_times": {"this_property": ["Our DFT code, r²SCAN single point, 120 runs: from 24 s (32 atoms, 64 k-points) to 3.2 min (64 atoms, 32 k-points) on 16 vCPUs, summing to 3.3 h.", "Our DFT code, r²SCAN DFPT permittivity and Born charges with their ground state (32 atoms, 36 k-points, 144-point k-mesh for the field's response in a reduced basis): 5.7 min on 16 vCPUs (AMD EPYC).", "phonopy, phonon spectrum and thermal properties from given force constants (32 atoms): 4 s on 4 vCPUs (AMD EPYC).", "phonopy, phonon density of states from given force constants (32 atoms): 2 s on 4 vCPUs (AMD EPYC).", "phonopy, phonon dispersion from given force constants (32 atoms): 1 s on 4 vCPUs (AMD EPYC).", "Together these used 54 vCPU-hours."]}}